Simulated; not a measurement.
{"formula": "Hf3PdPt2ZnIn2", "space_group": "Amm2", "property": "electric field gradients and quadrupole couplings", "method": {"name": "r²SCAN", "program": "our DFT code", "known_error": "These runs use's own PAW data, which differ from the ground state's."}, "notes": ["The gradients are for atoms at rest. Vzz is the tensor's principal value of largest size. A coupling is the size of eQVzz/h, for the isotope's tabulated quadrupole moment Q (Stone, IAEA, INDC(NDS)-0833, 2021). A site's number counts its element's sites in the structure's order.", "Spin–orbit coupling is left out, which can move the gradients at and beside Hf, Pt and In. In our tests it moved some heavy elements' by next to nothing, and Bi's in Bi₂Se₃ by over half.", "We haven't compared a gradient at Pt with measurement, so the known error doesn't cover it."], "caution": "Some of these results are doubtful; see the notes after them.", "structure": {"cell": {"a": 3.432, "b": 12.951, "c": 7.441}, "sites": [["Hf", "2a", 0, 0, 0], ["Hf", "4d", 0, 0.1911, 0.3752], ["Pd", "2a", 0, 0, 0.5635], ["Pt", "4e", 0.5, 0.1654, 0.0887], ["Zn", "2b", 0.5, 0, 0.3083], ["In", "4e", 0.5, 0.1319, 0.719]], "relaxed_in": "r²SCAN", "starting_structure": "a calculated one from the Open Quantum Materials Database"}, "values": {"sites": {"Hf1": {"Vzz_1e21_V_per_m2": 19.0, "asymmetry": 0.06, "isotope": "177Hf", "quadrupole_coupling_size_MHz": 1552, "highest_NQR_line_MHz": 332}, "Hf2": {"Vzz_1e21_V_per_m2": 8.39, "asymmetry": 0.47, "isotope": "177Hf", "quadrupole_coupling_size_MHz": 683, "highest_NQR_line_MHz": 143}, "Pd": {"Vzz_1e21_V_per_m2": 6.53, "asymmetry": 0.32, "isotope": "105Pd", "quadrupole_coupling_size_MHz": 104, "highest_NQR_line_MHz": 30.6}, "Pt": {"Vzz_1e21_V_per_m2": 32.2, "asymmetry": 0.35, "Vzz_axis": "along a"}, "Zn": {"Vzz_1e21_V_per_m2": 1.52, "asymmetry": 0.47, "isotope": "67Zn", "quadrupole_coupling_size_MHz": 4.48, "highest_NQR_line_MHz": 1.29}, "In": {"Vzz_1e21_V_per_m2": 7.04, "asymmetry": 0.61, "isotope": "115In", "quadrupole_coupling_size_MHz": 132, "highest_NQR_line_MHz": 21.2}}}, "ground_state": {"method": "r²SCAN", "program": "our DFT code", "energy_above_hull_meV_per_atom": 0, "magnetic_order": "none"}, "notes_on_the_results": {"notes": ["By Löwdin's projections in our DFT code, Pt's d orbitals hold 8.89 electrons, and dxy + dx²−y² − (dxz + dyz)/2 − dz² is −0.03, with z along the axis of Vzz. These counts move charge from anions to cations, so they compare only between sites with like neighbours, and to about 0.03 electron. A positive imbalance makes Vzz more positive, but uneven p orbitals, which aren't counted, often outweigh it.", "The gradient at Pd and Pt is what is left of large parts that cancel. In our repeats of gradients over 0.3 × 10²¹ V/m² that passed our other checks, our DFT code's and VASP's sizes differed by over a quarter at 3 of 36 sites of Pd.", "At Hf1, Hf2, Pd, Zn and In, a coarser mesh of k-points may change the gradient by up to a quarter, or by 0.04 × 10²¹ V/m² where it is small."]}, "run_times": {"this_property": ["Our DFT code, r²SCAN single point with electric field gradients (9 atoms, 2,496 k-points): 56 s on 16 vCPUs (Intel Xeon).", "Our DFT code, r²SCAN single point with electric field gradients on a coarser k-mesh as a check (9 atoms, 1,200 k-points): 72 s on 4 vCPUs (Intel Xeon).", "Our DFT code, r²SCAN single point (9 atoms, 540 k-points): 77 s on 4 vCPUs (AMD EPYC).", "Together these used 25 vCPU-minutes."]}}